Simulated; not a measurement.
{"formula": "ScZrMo2C3", "space_group": "Cm", "property": "plasma frequency and Fermi velocity", "method": {"name": "r²SCAN", "program": "The DFT code and BoltzTraP2 26.3.1", "known_error": "In our tests on 28 metals, its plasma frequencies missed the measured ones by 13% in the median and were mostly too high, most of all in the magnets Fe and FeSn, at 1.7 and 2.6 times the measured."}, "notes": ["BoltzTraP2 interpolated the bands from 642 irreducible k-points. The sums over the Fermi surface are at 300 K, without spin–orbit coupling. The plasma frequency is Drude's, unscreened. All electrons are taken to have one mean free path λ, which isn't calculated. Correlations that make electrons heavier are left out."], "structure": {"cell": {"a": 11.203, "b": 3.243, "c": 5.451, "beta": 112.07}, "sites": [["Sc", "2a", 0, 0, 0], ["Zr", "2a", 0.2425, 0, 0.6182], ["Mo", "2a", 0.4752, 0, 0.4498], ["Mo", "2a", 0.7621, 0, 0.155], ["C", "2a", 0.3528, 0, 0.0514], ["C", "2a", 0.6201, 0, 0.3054], ["C", "2a", 0.8873, 0, 0.5618]], "relaxed_in": "r²SCAN", "starting_structure": "a calculated one from the Open Quantum Materials Database"}, "values": {"plasma_frequency_eV": 3.48, "rms_fermi_velocity_1e5_m_per_s": 4.12, "resistivity_times_mean_free_path_1e-16_ohm_m2": 17.6, "lowest_plasma_frequency_eV": 3.3, "highest_plasma_frequency_eV": 3.81, "resistivity_times_mean_free_path_along_best_axis_1e-16_ohm_m2": 14.6, "resistivity_times_mean_free_path_along_worst_axis_1e-16_ohm_m2": 20.4}, "ground_state": {"method": "r²SCAN", "program": "dft", "energy_above_hull_meV_per_atom": 67, "magnetic_order": "none"}, "notes_on_the_results": {"notes": ["The plasma frequency is 3.81 eV at 4° from c, 3.31 at 4° from the normal to the bc plane and 3.30 along b, with a root mean square of 3.48. On their own k-mesh, these sums have 0.36 states per eV and atom at the Fermi level.", "The resistivity times λ is 14.6 × 10⁻¹⁶ Ω m² at 12° from c, 18.9 along b and 20.4 at 12° from the normal to the bc plane, with a harmonic mean of 17.6."]}, "run_times": {"this_property": ["r²SCAN single point with band energies, 3 runs (7 atoms, 525 k-points): from 6 s (bands at 262 k-points) to 13 s (bands at 320 k-points) on 16 vCPUs (AMD EPYC), summing to 29 s.", "BoltzTraP2, band interpolation and Boltzmann transport, 2 runs (7 atoms, 3 bands): 4 s (262 irreducible k-points) and 4 s (642 irreducible k-points) on 4 vCPUs (Intel Xeon).", "Together these used 8.3 vCPU-minutes."]}}